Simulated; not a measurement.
{"formula": "K2SiH5F", "space_group": "I4mm", "property": "Bader charges", "method": {"name": "r²SCAN, with Bader's analysis of the density", "program": "our DFT code", "known_error": "In our tests on over 100 crystals, our DFT code's and VASP's mean charges of an element differed by 0.01 e in the median, and by about 0.3 e at most, in perchlorates, where our DFT code's match a calculation with all the electrons."}, "notes": ["A Bader charge is not an oxidation state: in a salt it's usually smaller, and in an alloy it also counts how the atoms share the space.", "Our own script averages the atoms' charges, and gives any maximum of the density on a bond between two like atoms of a non-metal or metalloid to those atoms.", "The remaining notes are on the crystal's structure and ground state.", "The gap in r²SCAN is typically 20 to 30% too narrow, by our tests."], "structure": {"cell": {"a": 5.488, "c": 7.984}, "sites": [["K", "4b", 0, 0.5, 0], ["Si", "2a", 0, 0, 0.2398], ["H", "2a", 0, 0, 0.042], ["H", "8c", 0.2044, 0.2044, 0.2428], ["F", "2a", 0, 0, 0.463]], "relaxed_in": "r²SCAN", "starting_structure": "a calculated one from the Alexandria database"}, "values": {"mean_charges_e": {"K": 0.85, "Si": 2.92, "H": -0.74, "F": -0.91}, "mean_basin_volumes_Å3": {"K": 19.8, "Si": 4.0, "H": 12.1, "F": 15.4}}, "ground_state": {"method": "r²SCAN", "program": "our DFT code", "energy_above_hull_meV_per_atom": 0, "magnetic_order": "none"}, "run_times": {"this_property": ["Our DFT code, r²SCAN single point with Bader charges (9 atoms, 7×7×7 k-mesh): 14 s on 4 vCPUs (Intel Xeon)."]}}